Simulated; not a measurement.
{"title": "Selective deposition: the packing of a layer of BuCN [pentanenitrile] on bare TiN(100)", "series": [{"series": "Selective deposition: a layer of BuCN [pentanenitrile] on each surface", "what_changes": "the surface"}, {"series": "Selective deposition: a layer of each inhibitor on bare TiN(100)", "what_changes": "the inhibitor"}], "layer": "a layer of C₅H₈N from BuCN, held by N–Ti and C–Ti bonds", "equation": "BuCN → C₅H₈N* + ½ H₂", "notation": "A star marks what is bound to the surface.", "method": {"slab": "The slab was cut from the bulk crystal, with 4 atomic layers. The lowest 2 are held at the bulk's places. Its pattern was then repeated in a wider cell. For this record DFT relaxed all but the 80 held atoms of the slab's 160 (Ti₈₀N₈₀), in a periodic cell of 13.36 by 13.36 Å at 90° (1.78 nm²) that is 27.5 Å high.", "dft": "Plane-wave PAW DFT, with a cutoff of 510 eV (around which the plane waves fade out), a 2×2 mesh of k-points shifted from Γ by 0.5 and 0.5 of a step, Gaussian smearing of 0.2 eV and a dipole correction. Each gas is one molecule in a box, at the same cutoff. Structures were converged on r²SCAN+rVV10's own forces, nearly always to 0.04 eV/Å, and to 0.1 unless a doubt says otherwise, by our optimiser, in which a learned potential only chooses the next point. Each energy is then a single point with a search for lower electronic states, magnetic ones included. The values in optB88-vdW, rev-vdW-DF2 and RPBE are such single points on r²SCAN+rVV10's structures, and not those methods' own minima or saddles. RPBE has no dispersion term, so can put a state that dispersion binds, as it does a large adsorbed molecule, far too high.", "form": "Its form is the product of a first reaction on the clean face: scission of one of its C–H bonds on the face's metal atoms. The hydrogen that it leaves on the face is taken to go as H₂, with no barrier calculated. The fragment may well go on to lose more, which this layer leaves out.", "search": "Molecules were added one at a time, from 597 starts in all, which the potential PET-MAD (PET-MAD-S 1.6, learned from r²SCAN without spin), with D3(BJ) added, relaxed and ranked. The molecules could change their sites, and evenly spaced starts were tried too. The best were also annealed from 450 K with a second learned potential. At each listed coverage DFT took a few steps from the best few of each search, and relaxed the lowest. A lower packing may exist."}, "known_errors": ["This method's transition states missed our check against measurements: r²SCAN+rVV10 put 18 of 19, mostly of small molecules on silicon and metals, lower against the gas than experiments do, and was off by 0.38 eV on average (76% of their mean size, or 3.7 decades in a rate at 250 °C), and rev-vdW-DF2 by 0.30 eV (59%). A second check judged r²SCAN+rVV10's mean errors by pass marks that we fixed beforehand. Its measurements are mostly of small molecules, and its desorptions mostly of weakly bound ones, near 200 K. The 55 free-energy barriers to desorption from metals were 22% off, mostly too high, which passes, but is no better than guessing one value for all (rev-vdW-DF2 was 30% off, mostly too low, and misses). Without Au and Ag r²SCAN+rVV10's error is 32%, which would miss. The 31 on bare oxides and graphite were 18% off, which passes (rev-vdW-DF2 was 29% off, and misses). The 20 prefactors of desorption were 1.5 decades off, mostly too high, which only just passes, but is no better than guessing one value for all. The 16 free-energy barriers to a first reaction on metals were 26% off, mostly too low, which misses (rev-vdW-DF2 was 26% off, mostly too low, and misses). The 14 free-energy barriers to a layer's decomposition on metals were 51% off, mostly too high, which misses, and is no better than guessing one value for all (rev-vdW-DF2 was 50% off, and misses). The worst was four times too high, in a perfect layer that left its fragments no free site, and 3 more layers gave no value. The 10 chances that a precursor reacts at a collision were 4.2 decades off, too high in 8, which misses, and is no better than guessing one value for all (rev-vdW-DF2 was 4.0 decades off, too high in 8, and misses). About half of those references are our estimates from the dose that saturates a face, whereas the calculation is for its best site. The 12 chances that H₂ or CH₄ reacts at a collision with a metal were 1.6 decades off, too high in 12, which passes (rev-vdW-DF2 was 1.0 decades off, too high in 10, and passes). The 43 full layers' densities were 27% off, which misses. On metals the outcome was right for 42 of 43 molecules that react on heating, and 18 of 27 that leave whole, which misses. Another 5 of its slowest cases hadn't ended. No rate was checked for a precursor of Mo, Ru or Hf, on a native oxide, or for any precursor on a layer.", "Of 30 random early layers that were searched again, twice as hard and from another seed, 28 (nine on conductors) were compared in r²SCAN+rVV10, as the other two had since been given another form. The full layer's count changed in 10 (36%), by one molecule in seven and by two in three, so its density is rough. At the same coverage the mean energy of adding moved by 0.05 eV on average (4% of its mean size), either way. The first molecule's moved by over 0.1 eV in five, and by 0.69 eV (32%) at most.", "Every molecule takes one form, that of the first on the clean face, and counts only if it lies about as close to the face as that. Later reactions, such as further bonds to the face or cross-links, are left out, as are the barriers to adding each molecule. The cell holds a whole number of molecules, so the density comes in steps of 0.56 per nm². A real layer has disorder and gaps that so small a cell can't show.", "Energies are electronic ones, extrapolated to no smearing, with no zero-point, thermal or entropy terms and no spin–orbit coupling. They hold for this slab and coverage, and the slab's size wasn't varied for this case.", "These are calculated steps on ideal slabs, and no forecast of whether or where a film grows, even where the methods agree. A rule that we built on such steps called 22 of 50 published cases of selective deposition rightly (44%), where always saying “no selectivity” gets 25."], "coverages": {"about": "An energy of adding is the equation's, for each molecule that was added since the row before, and is negative where that is favourable. Heights are those of each molecule's top atom above the clean face's four highest heavy atoms. The hidden share and the widest opening (a circle's diameter) are of the molecules' van der Waals spheres, seen from straight above. The spacing is the mean distance to the nearest molecule's foot. Charges are Bader's, for each molecule's largest fragment. All but the energies are r²SCAN+rVV10's.", "in_order": [{"molecules": 0, "per_nm2": 0.0, "dipole_e_Å": -0.25, "work_function_eV": 2.81}, {"molecules": 1, "per_nm2": 0.6, "energy_of_adding_eV": {"r²SCAN+rVV10": -1.24, "rev-vdW-DF2": -0.95, "optB88-vdW": -1.12, "RPBE": 0.27}, "bonds_to_the_face": {"C–Ti": {"for_each_molecule": 1.0, "mean_Å": 2.41}, "N–Ti": {"for_each_molecule": 1.0, "mean_Å": 2.23}}, "heights_Å": [4.2], "spacing_Å": 13.4, "hidden_share": 0.2, "widest_opening_Å": 9.9, "charge_e": -0.72, "dipole_e_Å": -0.43, "work_function_eV": 2.98}, {"molecules": 2, "per_nm2": 1.1, "bonds_to_the_face": {"C–Ti": {"for_each_molecule": 1.0, "mean_Å": 2.4}, "N–Ti": {"for_each_molecule": 1.0, "mean_Å": 2.22}}, "heights_Å": [4.2, 5.8], "spacing_Å": 4.8, "hidden_share": 0.38, "widest_opening_Å": 8.7, "charge_e": -0.69, "dipole_e_Å": -0.6, "work_function_eV": 3.14}, {"molecules": 3, "per_nm2": 1.7, "bonds_to_the_face": {"C–Ti": {"for_each_molecule": 1.0, "mean_Å": 2.39}, "N–Ti": {"for_each_molecule": 1.0, "mean_Å": 2.22}}, "heights_Å": [4.2, 5.2, 5.8], "spacing_Å": 5.5, "hidden_share": 0.55, "widest_opening_Å": 7.4, "charge_e": -0.67, "dipole_e_Å": -0.77, "work_function_eV": 3.3}, {"molecules": 4, "per_nm2": 2.2, "bonds_to_the_face": {"C–Ti": {"for_each_molecule": 1.0, "mean_Å": 2.39}, "N–Ti": {"for_each_molecule": 1.0, "mean_Å": 2.21}}, "heights_Å": [4.2, 4.2, 5.2, 5.8], "spacing_Å": 5.5, "hidden_share": 0.73, "widest_opening_Å": 4.7, "charge_e": -0.67, "dipole_e_Å": -0.86, "work_function_eV": 3.39}, {"molecules": 5, "per_nm2": 2.8, "is": "the full layer", "bonds_to_the_face": {"C–Ti": {"for_each_molecule": 1.0, "mean_Å": 2.38}, "N–Ti": {"for_each_molecule": 1.0, "mean_Å": 2.2}}, "heights_Å": [4.3, 4.7, 5.2, 5.9, 6.2], "spacing_Å": 4.5, "hidden_share": 0.88, "widest_opening_Å": 2.0, "charge_e": -0.65, "dipole_e_Å": -0.99, "work_function_eV": 3.51}, {"molecules": 6, "per_nm2": 3.4, "is": "one more than the full layer", "bonds_to_the_face": {"C–Ti": {"for_each_molecule": 0.8, "mean_Å": 2.37}, "N–Ti": {"for_each_molecule": 1.0, "mean_Å": 2.16}}, "heights_Å": [4.0, 5.2, 5.3, 6.0, 6.3, 7.4], "spacing_Å": 4.6, "hidden_share": 0.93, "widest_opening_Å": 1.6, "charge_e": -0.63, "dipole_e_Å": -1.12, "work_function_eV": 3.64}]}, "full_layer": {"criterion": "By our own criterion the layer is full once further molecules would each gain over 0.5 eV less than the first, on average. That is the least limit that we use.", "molecules": 5, "per_nm2": 2.8, "count_by_each_method_among_the_listed_coverages": {"r²SCAN+rVV10": 5, "rev-vdW-DF2": 5, "optB88-vdW": 5, "RPBE": 5}}, "values": [{"quantity": "the energy of adding the first molecule", "eV": {"r²SCAN+rVV10": -1.24, "rev-vdW-DF2": -0.95, "optB88-vdW": -1.12, "RPBE": 0.27}, "agreement": "The slab's 3 methods with dispersion agree on the sign, and span 0.29 eV, or 23% of r²SCAN+rVV10's value. RPBE, without dispersion, has the opposite sign to r²SCAN+rVV10."}, {"quantity": "the mean energy of adding a molecule, up to the full layer", "eV": {"r²SCAN+rVV10": -1.27, "rev-vdW-DF2": -1.01, "optB88-vdW": -1.22, "RPBE": 0.35}, "agreement": "The slab's 3 methods with dispersion agree on the sign, and span 0.26 eV, or 20% of r²SCAN+rVV10's value. RPBE, without dispersion, has the opposite sign to r²SCAN+rVV10."}], "notes": ["On a 3×3 mesh of k-points, r²SCAN+rVV10 moves the first molecule's energy by -0.05 eV (4%).", "On a 3×3 mesh of k-points, r²SCAN+rVV10 moves the full layer's mean energy by -0.04 eV (3%)."], "structure": {"about": "The full layer as r²SCAN+rVV10 relaxed it, in Å, without the hydrogens on carbon. The vacuum lies along +z.", "cell_in_the_plane": [[13.36, 0.0], [0.0, 13.36]], "molecules": ["C 9.92 8.15 17.21; C 8.84 9.12 16.75; C 8.94 9.41 15.26; C 7.88 10.36 14.72; C 6.60 9.86 14.71; N 5.54 9.37 14.54", "C 4.30 11.51 16.70; C 3.35 11.55 15.51; C 2.26 10.48 15.60; C 1.06 10.82 14.72; C -0.07 10.01 14.73; N -1.03 9.35 14.57", "C 6.82 6.09 15.81; C 5.87 4.93 15.60; C 6.57 3.61 15.33; C 5.61 2.56 14.76; C 6.05 1.25 14.74; N 6.48 0.16 14.57", "C -0.40 6.12 16.01; C 1.03 6.25 15.53; C 1.85 4.96 15.58; C 1.26 3.82 14.75; C 1.91 2.60 14.74; N 2.46 1.56 14.57", "C 11.48 16.55 17.56; C 10.65 15.46 16.90; C 10.51 15.65 15.39; C 9.63 14.58 14.73; C 10.17 13.31 14.73; N 10.66 12.25 14.56"], "atoms_of_the_face_that_they_are_bonded_to": "Ti 2.67 1.33 12.37; Ti 12.03 9.32 12.38; Ti 1.34 10.70 12.38; Ti 6.68 -0.02 12.37; Ti 9.36 1.35 12.38; Ti 5.32 9.33 12.37; Ti 8.01 10.68 12.38; Ti 10.70 12.00 12.37; Ti 1.32 4.02 12.37; Ti 5.34 2.68 12.38"}, "run_times": ["search for a layer's packing with the learned potential PET-MAD and D3(BJ), 12 runs (174 to 328 atoms): 321 to 2,878 s each on 32 vCPUs (AMD EPYC, Intel Xeon).", "r²SCAN+rVV10 relaxation, with the learned potential PET-MAD choosing the steps, 3 runs (160 to 216 atoms): 149 to 762 s each on 16 vCPUs (AMD EPYC, Intel Xeon).", "r²SCAN+rVV10 single point, with a search for lower electronic states, 12 runs (160 to 300 atoms): 1,132 to 3,374 s each on 16 vCPUs (AMD EPYC, Intel Xeon).", "anneals by molecular dynamics, and relaxations with a learned potential, and not DFT, 11 runs (174 to 314 atoms): 127 to 197 s each on one shared H100.", "r²SCAN+rVV10 start of a relaxation, with the learned potential PET-MAD choosing the steps, 50 runs (174 to 300 atoms): 204 to 1,171 s each on 16 vCPUs (AMD EPYC, Intel Xeon).", "a run of the DFT code that needed more memory (230 atoms): 3,910 s on 16 vCPUs (Intel Xeon).", "r²SCAN+rVV10 single point, with a search for lower electronic states, 5 runs (160 to 314 atoms): 688 to 4,579 s each on 32 vCPUs (AMD EPYC, Intel Xeon).", "r²SCAN+rVV10 start of a relaxation, with the learned potential PET-MAD choosing the steps, 5 runs (314 atoms): 136 to 1,238 s each on 32 vCPUs (AMD EPYC, Intel Xeon).", "r²SCAN+rVV10 relaxation of a molecule in the DFT code, with the learned potential PET-MAD choosing the steps, 2 runs (2 to 15 atoms): 13 to 68 s each on 8 vCPUs (AMD EPYC, Intel Xeon).", "r²SCAN+rVV10 single point of a molecule in the DFT code, with a search for lower electronic states, 2 runs (2 to 15 atoms): 14 to 76 s each on 8 vCPUs (AMD EPYC, Intel Xeon).", "search for a layer's weakest molecule with the learned potential PET-MAD and D3(BJ) (230 atoms): 94 s on 16 vCPUs (AMD EPYC).", "rev-vdW-DF2 single point, with a search for lower electronic states, 8 runs (160 to 244 atoms): 342 to 2,092 s each on 16 vCPUs (AMD EPYC, Intel Xeon).", "optB88-vdW single point, with a search for lower electronic states, 8 runs (160 to 244 atoms): 649 to 1,692 s each on 16 vCPUs (AMD EPYC, Intel Xeon).", "RPBE single point, with a search for lower electronic states, 8 runs (160 to 244 atoms): 459 to 816 s each on 16 vCPUs (AMD EPYC, Intel Xeon).", "rev-vdW-DF2 single point of a molecule in the DFT code, with a search for lower electronic states, 2 runs (2 to 15 atoms): 14 to 26 s each on 8 vCPUs (AMD EPYC).", "optB88-vdW single point of a molecule in the DFT code, with a search for lower electronic states, 2 runs (2 to 15 atoms): 14 to 26 s each on 8 vCPUs (AMD EPYC).", "RPBE single point of a molecule in the DFT code, with a search for lower electronic states, 2 runs (2 to 15 atoms): 7 to 15 s each on 8 vCPUs (AMD EPYC)."]}